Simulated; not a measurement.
{"formula": "AlSnSe2", "space_group": "I4/mcm", "property": "Mössbauer parameters", "of": {"nucleus": "119Sn"}, "method": {"name": "r²SCAN+rVV10", "program": "our DFT code", "known_error": "In our tests its isomer shifts missed 27 measured ones by 0.12 mm/s on average, and its splittings were typically a quarter off, and too large for tin(II)."}, "notes": ["The parameters are for atoms at rest. Velocities are for the γ ray of 23.87 keV. The splitting has the sign of eQVzz, for the excited level's tabulated quadrupole moment Q of −132 mb (Stone, IAEA, INDC(NDS)-0833, 2021).", "The isomer shift is against CaSnO₃ or SnO₂, from the density at the nucleus by a straight line that is fitted to the measured shifts of 27 sites. How well it ranks similar crystals hasn't been tested.", "Spin–orbit coupling is left out, which can move the gradients at and beside Sn. In our tests it moved some heavy elements' by next to nothing, and Bi's in Bi₂Se₃ by over half."], "structure": {"cell": {"a": 8.138, "c": 6.295}, "sites": [["Al", "4b", 0, 0.5, 0.25], ["Sn", "4c", 0, 0, 0], ["Se", "8h", 0.1591, 0.6591, 0]], "relaxed_in": "r²SCAN+rVV10", "starting_structure": "a calculated one from the Alexandria database"}, "values": {"sites": {"Sn": {"isomer_shift_mm_per_s": 3.42, "quadrupole_splitting_mm_per_s": 3.06, "Vzz_1e21_V_per_m2": -36.9, "asymmetry": 0, "Vzz_axis": "along c (towards a neighbouring Sn)"}}}, "ground_state": {"method": "r²SCAN+rVV10", "program": "our DFT code", "energy_above_hull_meV_per_atom": 75, "magnetic_order": "none"}, "repeats": [{"of": "a Mössbauer calculation", "report": ["Mössbauer parameters of ¹¹⁹Sn, by VASP in r²SCAN+rVV10, for the crystal at rest and without moments. Every atom is held where it was in our DFT code's calculation of the quadrupole splitting.", "Sn: quadrupole splitting +2.99 mm/s, from Vzz = −36.1 along c (towards a neighbouring Sn) and η = 0.", "Vzz is in 10²¹ V/m², and the splitting is for Q = −132 mb.", "Spin–orbit coupling is left out, which can move the gradients at and beside Sn.", "By ABINIT in r²SCAN, with every atom held where it was in our DFT code's calculation, the isomer shift of ¹¹⁹Sn is +3.47 mm/s at Sn. ABINIT freezes the core electrons, so it has a straight-line calibration of its own, which misses 27 measured sites by 0.12 mm/s on average.", "ABINIT's shift is for our DFT code's structure, and comes from a line of its own, fitted to nearly the same measured crystals. It leaves out the dispersion correction. The number of sites follows from the structure, which the repeat holds, so it isn't checked."]}], "notes_on_the_results": {"notes": ["By Löwdin's projections, Sn's valence shell holds 1.81 s and 2.00 p electrons, of which the p orbital along the axis of Vzz holds 0.95 electrons, and the two across it 0.52 each on average. These counts move charge from anions to cations, so they compare only between sites with like neighbours, and to about 0.03 electron. In our tests such counts followed large changes of a gradient, but not always those of about 10%. In a few test crystals an s electron was worth about +3.6 mm/s of shift, and a p electron −0.4."]}, "run_times": {"this_property": ["Our DFT code, r²SCAN+rVV10 single point with electric field gradients, 2 runs (8 atoms): 9 s (10×10×10 k-mesh) and 16 s (13×13×13 k-mesh) on 16 vCPUs (AMD EPYC).", "Our DFT code, r²SCAN+rVV10 single point (8 atoms, 8×8×8 k-mesh): 23 s on 4 vCPUs (AMD EPYC).", "Together these used 8.2 vCPU-minutes."]}}